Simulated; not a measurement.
{"formula": "Ni3Cr(PO4)4", "space_group": "Pm", "property": "magnetic ground state among collinear orders", "method": {"name": "r²SCAN+U (U = 2.4 eV on Ni and 1 eV on Cr)", "program": "dft", "known_error": "On oxides and halides with a U in our tests, it told rightly whether a magnet has a net moment or is an antiferromagnet in 158 of 184, missed measured ordered moments by 0.3 μB on average, and gave an order to 10 of 11 that really have none. Its competing phases and elements may have used any of our builds. Put on one zero, their energies agreed within 0.13 meV per atom in nine of ten, but about one magnetic run in fifty ended in another state."}, "notes": ["The moments are spins alone, and a site's is that within a sphere whose radius is about 0.4 of its atom's shortest bond.", "A label such as Ni1 counts that element's sites, in the structure's order.", "The polarisation is averaged over about 0.1 eV."], "caution": "Some of these results are doubtful; see the notes after them.", "values": {"magnetic_order": "ferromagnetic", "kind_of_order_is_decided_in_this_method": true, "net_moment_μB_per_formula_unit": 6.0, "magnetisation_T": 0.27, "site_moments_μB": {"Ni1": 1.39, "Ni2": 1.62, "Ni3": 1.33, "Cr": 1.92, "O2": -0.12, "O3": -0.09, "O4": -0.05, "O6": -0.05, "O8": -0.1, "O10": -0.03, "O11": -0.06, "O12": -0.05}, "spin_polarisation_at_fermi_level_percent": 100, "whole_band_gap_of_the_insulating_spin_eV": 2.77, "list_of_orders": [{"order": "parallel spins", "energy_meV_per_magnetic_atom": 0}, {"order": "spins opposed in all of the Cr–Ni2 pairs at 3.68 Å, none of the Ni1–Ni3 pairs at 3.69 Å, none of the Cr–Ni3 pairs at 5.14 Å and half of the Ni1–Ni2 pairs at 5.16 Å", "energy_meV_per_magnetic_atom": 10.1}, {"order": "spins opposed in none of the Cr–Ni2 pairs at 3.68 Å, none of the Ni1–Ni3 pairs at 3.69 Å, all of the Cr–Ni3 pairs at 5.14 Å and half of the Ni1–Ni2 pairs at 5.16 Å", "energy_meV_per_magnetic_atom": 12.4}, {"order": "Cr opposed to Ni (spins opposed in all of the Cr–Ni2 pairs at 3.68 Å, none of the Ni1–Ni3 pairs at 3.69 Å, all of the Cr–Ni3 pairs at 5.14 Å and none of the Ni1–Ni2 pairs at 5.16 Å)", "energy_meV_per_magnetic_atom": 21}]}, "structure": {"cell": {"a": 4.691, "b": 5.647, "c": 9.691, "beta": 90.4}, "sites": [["Ni", "1a", 0, 0, 0], ["Ni", "1a", 0.3805, 0, 0.5006], ["Ni", "1b", 0.5029, 0.5, 0.9539], ["Cr", "1b", 0.8853, 0.5, 0.4524], ["P", "1a", 0.5506, 0, 0.8201], ["P", "1a", 0.853, 0, 0.3123], ["P", "1b", 0.0561, 0.5, 0.1333], ["P", "1b", 0.319, 0.5, 0.6375], ["O", "1a", 0.17, 0, 0.3305], ["O", "1a", 0.2291, 0, 0.8383], ["O", "1a", 0.6078, 0, 0.667], ["O", "1a", 0.7609, 0, 0.1634], ["O", "1b", 0.1124, 0.5, 0.289], ["O", "1b", 0.2659, 0.5, 0.7907], ["O", "1b", 0.6339, 0.5, 0.6062], ["O", "1b", 0.7334, 0.5, 0.1156], ["O", "2c", 0.156, 0.2947, 0.5601], ["O", "2c", 0.2085, 0.2893, 0.0614], ["O", "2c", 0.7097, 0.2146, 0.3936], ["O", "2c", 0.7052, 0.2111, 0.8938]], "relaxed_in": "r²SCAN+U (U = 2.4 eV on Ni and 1 eV on Cr)", "starting_structure": "a calculated one from the Alexandria database"}, "ground_state": {"method": "r²SCAN+U", "program": "dft", "energy_above_hull_meV_per_atom": 108}, "notes_on_the_results": {"notes": ["By their coarse meshes of k-points, the list's energies can be several meV off.", "This is the lowest state found from 42 collinear starts. The list's distances and energies, per Ni or Cr atom, are from rougher runs with fewer k-points, on the structure relaxed from parallel spins. The list leaves out further states, from +17.2 up.", "The electrons with a U may settle in several states, and this is the lowest that a search found in this cell.", "It is a half-metal, with its gap in the minority spin.", "The crystal comes out as a metal with its U, which suits insulators: a U favours moments, and an order of charges or orbitals that would open a gap can be missed."]}}